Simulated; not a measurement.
{"formula": "CsKSiO3", "space_group": "P-1", "property": "band gap", "method": {"name": "HSE06, without phonons or spin–orbit coupling, but for the values that name the coupling", "program": "dft", "known_error": "In our tests on crystals other than halides to which it gave 4 to 6 eV, HSE06 missed 14 measured band gaps by 0.4 eV on average, nearly always too narrow, and 28 edges of absorption by as much, either way."}, "notes": ["Coordinates of k are in the reciprocal axes of the conventional cell."], "structure": {"cell": {"a": 6.174, "b": 6.412, "c": 6.847, "alpha": 78.12, "beta": 69.4, "gamma": 62.77}, "sites": [["Cs", "2i", 0.2017, 0.4059, 0.2069], ["K", "2i", 0.4489, 0.7827, 0.3474], ["Si", "2i", 0.1285, 0.9387, 0.8202], ["O", "2i", 0.1678, 0.1236, 0.6326], ["O", "2i", 0.186, 0.9776, 0.0355], ["O", "2i", 0.2686, 0.6698, 0.7629]], "relaxed_in": "r²SCAN", "starting_structure": "a calculated one from the Open Quantum Materials Database"}, "values": {"band_gap_eV": 5.63, "gap_type": "indirect", "valence_top_at": "zone-boundary point k = (0, 0.5, 0)", "conduction_bottom_at": "Γ", "least_direct_gap_eV": 5.75, "least_direct_gap_at": "Γ", "band_gap_with_spin_orbit_eV": 5.63}, "ground_state": {"method": "r²SCAN", "program": "dft", "energy_above_hull_meV_per_atom": 28, "band_gap_eV": 4.68, "magnetic_order": "none"}, "notes_on_the_results": {"notes": ["Spin–orbit coupling doesn't change the gap in r²SCAN on this structure, and so is taken not to change HSE06's."]}, "run_times": {"this_property": ["HSE06 single point with band energies (12 atoms, 3×3×3 k-mesh, bands at 7 k-points): 11 s on 16 vCPUs (Intel Xeon).", "r²SCAN+SOC single point with band energies (12 atoms, 48 k-points, with a search for the band edges over many further k-points): 13 s on 16 vCPUs (Intel Xeon).", "Together these used 6.4 vCPU-minutes.", "Of these, the runs added for a study of the band edges with spin–orbit coupling (methods run: r²SCAN+SOC) used 3.5 vCPU-minutes.", "A calculation may also rest on runs that weren't added for it."]}}